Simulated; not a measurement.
{"formula": "La4Ni3O8", "space_group": "I4/mmm", "property": "a calculation that gave no result", "of": {"calculation": "a search for hops corrected by DFT", "settings": {"ion": "O", "by": "vacancy", "directions": 1}}, "method": {"name": "a search for hops corrected by DFT, for the crystal as relaxed in r²SCAN+U (U = 2.4 eV on Ni)", "program": "UPET 0.3.1, and the DFT code"}, "notes": ["The remaining notes are on the crystal's structure and ground state.", "In our tests on oxides, the gap in r²SCAN with a U missed measured ones by 0.5 eV on average, and was about as often too wide as too narrow.", "r²SCAN+U can choose the wrong magnetic order, or give one to a crystal that really has none."], "caution": "The crystal's structure or ground state is in some doubt; see the notes after the results.", "structure": {"cell": {"a": 4.026, "c": 25.648}, "sites": [["La", "4e", 0, 0, 0.2993], ["La", "4e", 0, 0, 0.4339], ["Ni", "2a", 0, 0, 0], ["Ni", "4e", 0, 0, 0.1196], ["O", "4c", 0, 0.5, 0], ["O", "4d", 0, 0.5, 0.25], ["O", "8g", 0, 0.5, 0.1252]], "relaxed_in": "r²SCAN+U (U = 2.4 eV on Ni)", "starting_structure": "a measured one from the Crystallography Open Database"}, "ground_state": {"method": "r²SCAN+U", "program": "dft", "energy_above_hull_meV_per_atom": 122, "magnetic_order": "antiferromagnetic"}, "notes_on_the_results": {"notes": ["No barrier is given for O by vacancies, since DFT didn't settle the saddle in 10 steps from the learned potential's structure. The search ran in the learned potential PET-OMat, in a supercell of 60 atoms that repeats every 8.1 Å, with the crystal's lattice held. The vacancy is made by removing O²⁻, against a uniform background charge. As the potential relaxes it in this supercell, without DFT, the vacancy is lowest at O2. It is 0.05 eV higher at O3 and 0.21 eV higher at O1. In r²SCAN+U, O2 is the lowest, and O3 is 0.34 eV higher and O1 is 0.89 eV higher. Energies are counted from the vacancy's lowest form, and the potential's values, in the same supercell, are in brackets. Those values and all of the potential's other figures below come from structures that the potential relaxed and DFT didn't. The vacancy's hops calculated in r²SCAN+U are one from O3 to O1, of 3.21 Å along c, with its saddle at 1.34 eV (0.68); one from O2 to O3, of 3.20 Å along c, at 1.70 eV (0.78). DFT's steps broke off before they had settled the saddle at 1.70 eV, so that energy is only the last step's, and is no result. The potential's own energies, on structures that it relaxed and DFT didn't, give 0.78 eV in this supercell. DFT has no energy for the saddle that limits the path, so none of its figures counts as a value. The potential's own figures are also in doubt, since the top of a hop that may decide the barrier changes from 0.88 to 0.46 eV between supercells of 60 and 300 atoms. Within one search, any second potential only recalculates the energies, with no atom moved, and its figures aren't given here.", "The remaining notes are on the crystal's structure and ground state.", "The lowest calculated mixture of competing phases rests on the fitted energy of Ni, with which that metal's compounds are usually off by 0.1 eV for each of its atoms, and seldom by over 0.3. Alloys and other metal-rich compounds of Ni are left out in r²SCAN+U, and one of them might lower the mixture."]}, "run_times": {"this_calculation": ["The learned potential PET-OMat, relaxations and nudged elastic bands for a vacancy's hops, then single points of the smaller cell in MACE-MPA-0 (59 atoms, at least 9 paths, minima and saddles relaxed again with 299 atoms): 4.7 min on 16 vCPUs (Intel Xeon).", "The learned potential PET-OMat, finite-difference Hessian to precondition DFT's steps, 5 runs (59 atoms): 31 to 55 s each on 4 vCPUs (AMD EPYC), summing to 4.0 min.", "r²SCAN+U single point, 25 runs (59 atoms, 9 k-points, spin-polarised, charged cell): 36 to 85 s each on 16 vCPUs (AMD EPYC), summing to 25 min.", "Together these used 8.1 vCPU-hours."]}}